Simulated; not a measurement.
{"reaction": "Si(NEt2)4 + H2O → Si(NEt2)3(OH) + HNEt2", "what": "Exchange of NEt2 in tetrakis(diethylamino)silane with H2O, in the gas", "ligands": {"NEt2": "diethylamido", "OH": "hydroxo"}, "about": "Each species is calculated as one uncharged molecule in vacuum, in its lowest form found, whatever its form in a real solid, liquid or vapour. Molecules are chosen to fill series, and some have never been made.", "series": ["Exchange of NEt2 in M(NEt2)4 with H2O, in the gas", "Exchange of X in SiX4 with H2O, in the gas", "Exchange of NEt2 in Si(NEt2)Z3 with H2O, in the gas", "Exchange of NEt2 in Si(NEt2)4 with a co-reactant, in the gas"], "method": {"program": "The DFT code, in Gaussian basis sets, with all electrons and scalar relativity (X2C).", "structures": "Shapes, conformers and spins were searched with the learned potential OrbMol-v2. The lowest few of each spin were then relaxed in PBE0-D3(BJ), which also gave the harmonic vibrations. That used x2c-TZVPPall on C and H, and the energies' basis on other atoms.", "energies": "Single points on those structures, each with a search for lower electronic states, in x2c-TZVPPall (quadruple zeta from K on) with added diffuse functions, and with no counterpoise correction. Open shells are unrestricted, and so is a singlet where that lowers it. Each species has the spin that is lowest in ωB97M-V, which is the main method. ωB97M(2) is a double hybrid.", "thermal_terms": "An ideal gas at 1 bar, of rigid rotors with PBE0-D3(BJ)'s unscaled harmonic vibrations. The entropy of modes under about 100 cm⁻¹ is damped by Grimme's formula. Only one conformer counts, so entropies and free energies of floppy molecules are rough. All the methods share these terms, and the spin–orbit shift.", "charges_and_bond_orders": "Intrinsic charges and spin populations come from the DFT code's own form of intrinsic atomic orbitals, and bond orders are Wiberg–Mayer indices in similar orbitals.", "spin_orbit_coupling": "Only degenerate radicals' first-order lowering is counted, from their PBE0 orbitals, or for a free atom from the DFT code's built-in PBE atom."}, "check_against_measurements": "This reaction counts as unchecked, as the check had too few cases like it. On 30 measured exchange enthalpies (nearly all the mean, per ligand, of replacing all of a centre's halides, methyls or hydrides with HF or water), ωB97M-V is off by a mean of 5 kJ/mol (11%), and passes the marks that were set beforehand.", "check_of_the_search": "Of 139 random reactions that were searched again, with 2.5 times the effort and other random starts, 0 of 263 species and 2 of 32 saddles came out over 4 kJ/mol lower. The largest fall in a barrier was 41 kJ/mol (13%). The reaction enthalpies moved by a mean of 0.1 kJ/mol (0.04%). That leaves out 1 whose repeat hadn't ended.", "products_less_reactants": {"enthalpy_at_298_K_kJ_per_mol": {"ωB97M-V": -39.6, "PBE0-D3(BJ)": -45.7, "r²SCAN-D4": -50.5, "ωB97M(2)": -42.6}, "agreement": "The 4 values agree on its sign. They span 11 kJ/mol, or 28% of ωB97M-V's.", "its_parts_kJ_per_mol": {"ωB97M-V electronic energy": -41.3, "spin–orbit shift": 0.0, "PBE0-D3(BJ) zero-point energy": 3.1, "heating to 298 K": -1.5}, "PBE0-D3(BJ)_entropy_at_298_K_J_per_mol_K": 83, "ωB97M-V_Gibbs_energy_at_1_bar_kJ_per_mol": {"298 K": -64, "500 K": -79, "700 K": -93}, "D3(BJ)_dispersion's_part_of_PBE0's_value_kJ_per_mol": 36.2}, "barrier": {"path": "One step, in the reactant's spin, in which one molecule of the co-reactant binds to the centre, and passes a hydrogen to the leaving ligand's donor atom. No other mechanism was searched, and one may be faster. Any complex of the two reactants isn't calculated here. Where a Lewis acid meets a base such as NH3 or H2O, the barrier from their complex can be higher by 100 kJ/mol or more.", "search": "It's the lowest found in 48 tries with the learned potential OrbMol-v2, refined in PBE0-D3(BJ). Only the potential's own saddle, which lies close by, was followed downhill to both sides.", "check_against_measurements": "This kind of step is unchecked, as the check had no such case. A check on 9 measured activation energies (of β-hydride elimination from alkyls of B, Al and Ga, and of the decay of SiH4, Si2H6 and GeH4) missed its marks, as only 5 gave a saddle in PBE0. With ωB97M-V added for such saddles, 9 of the same cases give one, and ωB97M-V is off by a mean of 10 kJ/mol (6.3%), and most on Si2H6, whose saddle lies under its products. Its changes between like molecules are 83% off, and too few are clear for a verdict.", "from_the_separate_reactants_to_the_saddle_without_tunnelling": {"enthalpy_at_298_K_kJ_per_mol": {"ωB97M-V": 115.2, "PBE0-D3(BJ)": 111.2, "r²SCAN-D4": 105.2, "ωB97M(2)": 115.5}, "agreement": "The 4 values agree on its sign. They span 10 kJ/mol, or 9% of ωB97M-V's.", "its_parts_kJ_per_mol": {"ωB97M-V electronic energy": 115.8, "spin–orbit shift": 0.0, "PBE0-D3(BJ) zero-point energy": 6.9, "heating to 298 K": -7.4}, "PBE0-D3(BJ)_entropy_at_298_K_J_per_mol_K": -166, "ωB97M-V_Gibbs_energy_at_1_bar_kJ_per_mol": {"298 K": 165, "500 K": 198, "700 K": 232}, "D3(BJ)_dispersion's_part_of_PBE0's_value_kJ_per_mol": -13.6}, "saddle_in_PBE0-D3(BJ)": {"imaginary_wavenumber_cm⁻¹": 544, "breaking": [{"bond": "O–H", "length_Å": 1.308, "order": 0.32}, {"bond": "Si–N", "length_Å": 1.915, "order": 0.54}], "forming": [{"bond": "N–H", "length_Å": 1.162, "order": 0.53}, {"bond": "Si–O", "length_Å": 2.17, "order": 0.29}], "moving_hydrogen's_intrinsic_charge_e": 0.33, "centre's_intrinsic_charge_e": 1.44, "atoms_Å": "Si 0.000 0.000 0.000; C -3.920 0.371 0.583; C -2.577 -0.016 1.181; N -1.631 -0.558 0.230; C -2.069 -1.759 -0.456; C -2.389 -2.922 0.470; H -3.805 1.101 -0.220; H -4.558 0.811 1.353; H -4.451 -0.492 0.177; H -2.120 0.857 1.646; H -2.763 -0.721 2.004; H -1.274 -2.068 -1.134; H -2.947 -1.558 -1.089; H -1.523 -3.173 1.085; H -3.226 -2.703 1.136; H -2.657 -3.804 -0.114; C 1.541 3.071 -2.348; C 1.520 2.276 -1.057; N 0.183 1.759 -0.735; C -0.780 2.787 -0.307; C -1.868 3.038 -1.333; H 1.192 2.461 -3.183; H 2.557 3.403 -2.567; H 0.910 3.960 -2.286; H 1.880 2.895 -0.231; H 2.192 1.421 -1.140; H -1.218 2.488 0.646; H -0.235 3.715 -0.116; H -2.577 3.779 -0.959; H -2.419 2.124 -1.550; H -1.451 3.406 -2.272; C 1.886 -2.960 1.125; C 2.221 -1.583 0.571; N 1.272 -1.101 -0.423; C 1.523 -1.750 -1.709; C 2.498 -0.989 -2.590; H 0.922 -2.943 1.635; H 1.832 -3.713 0.336; H 2.645 -3.284 1.842; H 2.292 -0.879 1.395; H 3.220 -1.612 0.116; H 0.594 -1.884 -2.253; H 1.925 -2.747 -1.508; H 2.041 -0.063 -2.940; H 2.768 -1.581 -3.469; H 3.419 -0.749 -2.053; C 1.191 2.676 2.546; C 1.511 1.280 2.025; N 0.372 0.445 1.682; C 0.027 -0.466 2.759; C -0.523 0.187 4.018; H 2.110 3.183 2.852; H 0.711 3.289 1.784; H 0.522 2.639 3.404; H 2.184 1.373 1.170; H 2.107 0.763 2.791; H -0.699 -1.184 2.382; H 0.910 -1.057 3.053; H 0.231 0.793 4.523; H -1.379 0.826 3.795; H -0.846 -0.582 4.724; O -0.472 -0.010 -2.118; H -0.211 1.191 -1.670; H -1.413 -0.138 -2.231"}}, "rates": {"method": "Transition-state theory for this one path, with no tunnelling or recrossing, for a free precursor molecule in 100 Pa of the co-reactant. It's capped where the step or its reverse would outrun the collisions of hard spheres 5 Å across. Where the two bind by over about 90 kJ/mol, most of the precursor can be held as their complex, and reacts more slowly than this. It's the forward rate alone, in the high-pressure limit, so a small molecule at a reactor's pressure can be far slower, and a surface far faster. The rates aren't checked against measurements, and an error of 10 kJ/mol changes one 8-fold at 300 °C. The methods share their entropies, whose error can be tenfold too, and isn't in the spread.", "200 °C": {"log10_of_the_rate_per_s": {"ωB97M-V": -11.4, "PBE0-D3(BJ)": -11.0, "r²SCAN-D4": -10.3, "ωB97M(2)": -11.4}, "spread_across_methods_in_powers_of_ten": 1.1, "in_ωB97M-V": {"set_by": "the saddle", "ΔH_kJ_per_mol": 115, "log10_of_the_prefactor_of_exp(−ΔH/RT)_per_s": 1.3}}, "300 °C": {"log10_of_the_rate_per_s": {"ωB97M-V": -9.1, "PBE0-D3(BJ)": -8.7, "r²SCAN-D4": -8.2, "ωB97M(2)": -9.1}, "spread_across_methods_in_powers_of_ten": 0.9, "in_ωB97M-V": {"set_by": "the saddle", "ΔH_kJ_per_mol": 115, "log10_of_the_prefactor_of_exp(−ΔH/RT)_per_s": 1.4}}, "400 °C": {"log10_of_the_rate_per_s": {"ωB97M-V": -7.5, "PBE0-D3(BJ)": -7.2, "r²SCAN-D4": -6.7, "ωB97M(2)": -7.5}, "spread_across_methods_in_powers_of_ten": 0.8, "in_ωB97M-V": {"set_by": "the saddle", "ΔH_kJ_per_mol": 116, "log10_of_the_prefactor_of_exp(−ΔH/RT)_per_s": 1.5}}}, "species": [{"species": "Si(NEt2)4", "name": "tetrakis(diethylamino)silane", "formula": "C16H40N4Si", "spin": "singlet", "starts_relaxed": {"by the learned potential": 56, "by DFT, until clearly higher": 2}, "in_PBE0-D3(BJ)": {"bonds_to_the_centre": [{"ligand": "NEt2", "count": 4, "distances_Å": {"Si–N": 1.724}, "bond_order": 0.81, "relaxed_force_constant_N_per_m": 409, "ligand's_intrinsic_charge_e": -0.37}], "angles_degrees": {"N–Si–N": [106, 111]}, "centre's_charge_e": {"intrinsic": 1.47, "Bader": 3.15}, "dipole_moment_D": 0.0, "highest_filled_level_eV": -5.8, "orbital_gap_eV": 5.64, "zero_point_energy_kJ_per_mol": 1474.0, "entropy_at_298_K_J_per_mol_K": 733, "strongest_harmonic_infrared_bands_[cm⁻¹,km/mol]": [[1063, 312], [1228, 273], [1242, 253], [2956, 282], [3123, 362]], "atoms_Å": "Si 0.000 0.000 0.000; C -3.391 -1.317 1.620; C -2.651 -0.248 0.832; N -1.559 -0.737 0.018; C -1.939 -1.630 -1.063; C -1.676 -3.101 -0.782; H -3.870 -2.043 0.960; H -4.174 -0.861 2.230; H -2.713 -1.860 2.282; H -3.382 0.287 0.204; H -2.246 0.491 1.526; H -1.414 -1.351 -1.982; H -3.004 -1.480 -1.281; H -0.611 -3.270 -0.620; H -2.207 -3.437 0.109; H -1.995 -3.720 -1.625; C 1.227 2.470 -2.873; C 1.219 2.081 -1.403; N 0.003 1.439 -0.950; C -1.192 2.264 -0.999; C -2.112 1.965 -2.172; H 1.063 1.601 -3.512; H 2.189 2.914 -3.139; H 0.453 3.205 -3.098; H 1.417 2.984 -0.804; H 2.048 1.398 -1.210; H -1.763 2.154 -0.071; H -0.888 3.318 -1.029; H -2.983 2.625 -2.162; H -2.465 0.934 -2.121; H -1.596 2.093 -3.125; C 3.158 -1.608 0.694; C 1.830 -2.047 0.098; N 1.176 -1.036 -0.717; C 1.294 -1.223 -2.148; C 2.710 -1.126 -2.691; H 3.866 -1.318 -0.083; H 3.012 -0.748 1.349; H 3.605 -2.413 1.283; H 1.979 -2.946 -0.513; H 1.168 -2.357 0.913; H 0.672 -0.469 -2.635; H 0.878 -2.201 -2.438; H 3.159 -0.160 -2.454; H 2.706 -1.244 -3.778; H 3.353 -1.906 -2.280; C 0.630 2.744 2.261; C 1.301 1.412 1.965; N 0.379 0.335 1.648; C 0.139 -0.610 2.719; C -0.547 -0.026 3.944; H 1.373 3.508 2.504; H 0.065 3.083 1.392; H -0.063 2.662 3.099; H 2.009 1.554 1.141; H 1.913 1.108 2.823; H -0.475 -1.419 2.318; H 1.087 -1.071 3.039; H 0.065 0.744 4.418; H -1.509 0.419 3.684; H -0.721 -0.809 4.686"}}, {"species": "H2O", "name": "water", "formula": "H2O", "smiles": "O", "spin": "singlet"}, {"species": "Si(NEt2)3(OH)", "name": "tris(diethylamino)(hydroxy)silane", "formula": "C12H31N3OSi", "spin": "singlet", "starts_relaxed": {"by the learned potential": 76, "by DFT, until clearly higher": 2}, "in_PBE0-D3(BJ)": {"bonds_to_the_centre": [{"ligand": "NEt2", "count": 3, "distances_Å": {"Si–N": 1.714}, "bond_order": 0.83, "relaxed_force_constant_N_per_m": 428, "ligand's_intrinsic_charge_e": -0.36}, {"ligand": "OH", "count": 1, "distances_Å": {"Si–O": 1.657}, "bond_order": 0.74, "relaxed_force_constant_N_per_m": 429, "ligand's_intrinsic_charge_e": -0.47}], "angles_degrees": {"N–Si–N": [108, 111, 113], "N–Si–O": [105, 108, 111]}, "centre's_charge_e": {"intrinsic": 1.55, "Bader": 3.18}, "dipole_moment_D": 1.27, "highest_filled_level_eV": -6.03, "orbital_gap_eV": 5.76, "zero_point_energy_kJ_per_mol": 1141.4, "entropy_at_298_K_J_per_mol_K": 672, "strongest_harmonic_infrared_bands_[cm⁻¹,km/mol]": [[840, 243], [1060, 286], [1228, 262], [3046, 170], [3119, 209]], "atoms_Å": "Si 0.000 0.000 0.000; C -3.011 -0.656 1.877; C -1.818 -1.496 1.444; N -1.267 -1.145 0.147; C -2.046 -1.555 -1.004; C -2.040 -3.055 -1.255; H -2.726 0.392 1.980; H -3.392 -1.001 2.841; H -3.832 -0.716 1.160; H -1.023 -1.392 2.185; H -2.098 -2.555 1.445; H -1.638 -1.053 -1.884; H -3.086 -1.211 -0.914; H -1.022 -3.414 -1.417; H -2.464 -3.610 -0.417; H -2.633 -3.295 -2.141; C -1.974 2.452 -1.938; C -1.882 1.988 -0.491; N -0.550 1.615 -0.067; C 0.342 2.715 0.250; C 0.106 3.301 1.632; H -1.312 3.299 -2.132; H -2.992 2.767 -2.179; H -1.697 1.647 -2.620; H -2.542 1.131 -0.348; H -2.269 2.775 0.167; H 1.374 2.359 0.189; H 0.251 3.501 -0.510; H 0.780 4.141 1.819; H 0.279 2.538 2.392; H -0.917 3.666 1.740; C 3.053 -1.718 -1.327; C 1.539 -1.711 -1.477; N 0.931 -0.399 -1.389; C 1.267 0.536 -2.440; C 0.768 0.126 -3.817; H 3.543 -1.163 -2.129; H 3.358 -1.262 -0.381; H 3.437 -2.740 -1.352; H 1.272 -2.196 -2.425; H 1.095 -2.337 -0.698; H 2.352 0.699 -2.486; H 0.828 1.499 -2.177; H 1.220 -0.809 -4.156; H 1.013 0.893 -4.554; H -0.315 -0.009 -3.811; O 0.917 -0.083 1.378; H 1.687 -0.647 1.327"}}, {"species": "HNEt2", "name": "diethylamine", "formula": "C4H11N", "smiles": "CCNCC", "spin": "singlet"}], "run_times": ["search over shapes, conformers and spins, with the learned potential OrbMol-v2, 4 runs (3 to 61 atoms): 13 to 1,020 s each on 4 vCPUs (AMD EPYC).", "PBE0-D3(BJ) relaxations and vibrations, in the DFT code (61 atoms): 655 s on 32 vCPUs (AMD EPYC).", "single points in four functionals, with PBE0's charges and bond orders, in the DFT code, 2 runs (61 to 64 atoms): 327 to 616 s each on 32 vCPUs (AMD EPYC).", "PBE0-D3(BJ) relaxations and vibrations, in the DFT code, 2 runs (3 to 16 atoms): 7 to 40 s each on 4 vCPUs (AMD EPYC).", "single points in four functionals, with PBE0's charges and bond orders, in the DFT code, 2 runs (3 to 16 atoms): 13 to 66 s each on 4 vCPUs (AMD EPYC).", "PBE0-D3(BJ) relaxations and vibrations, in the DFT code (48 atoms): 592 s on 16 vCPUs (AMD EPYC).", "single points in four functionals, with PBE0's charges and bond orders, in the DFT code (48 atoms): 315 s on 16 vCPUs (AMD EPYC).", "search for the saddle point, with the learned potential OrbMol-v2 (64 atoms): 4,699 s on 4 vCPUs (AMD EPYC).", "PBE0-D3(BJ) saddle search and vibrations, in the DFT code (64 atoms): 672 s on 32 vCPUs (AMD EPYC)."]}